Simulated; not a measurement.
{"formula": "Ga2TiF6", "space_group": "C2/m", "property": "refractive index and optical absorption", "method": {"name": "r²SCAN+U+rVV10 by independent particles, moved to HSE06's gap, without excitons, local fields, phonons or spin–orbit coupling", "program": "dft", "known_error": "In our tests on 54 crystals with direct gaps over 1.2 eV, it missed the refractive index measured below the gap by 3% on average, while Abbe numbers were about a quarter too high, and absorption near the edge was often only half the measured."}, "notes": ["Local fields would lower the index and the absorption most for light polarised perpendicular to its chains.", "The onsets share the error of HSE06's gap. We have no test on such crystals, and in our tests on other compounds of early transition metals HSE06 was usually wider than the measured gap, mostly an edge of absorption, by 0.4 to 1.0 eV.", "The remaining notes are on the crystal's structure and ground state.", "In our tests on five chlorides and bromides, the gap in r²SCAN with a U was up to 1.5 eV too narrow. We have tested no fluoride, whose gap may be several eV too narrow."], "caution": "The crystal's structure or ground state is in some doubt; see the notes after the results.", "structure": {"cell": {"a": 8.799, "b": 6.506, "c": 4.739, "beta": 91.48}, "sites": [["Ga", "4i", 0.3177, 0, 0.6333], ["Ti", "2a", 0, 0, 0], ["F", "4i", 0.1434, 0, 0.3034], ["F", "8j", 0.1173, 0.1985, 0.8196]], "relaxed_in": "r²SCAN+U+rVV10 (U = 1.4 eV on Ti)", "starting_structure": "a calculated one from the Alexandria database"}, "values": {"refractive_index_at_long_wavelengths": 1.87, "electronic_permittivity": 3.49, "refractive_index_at_589_nm": 1.95, "refractive_index_at_589_nm_by_polarisation": {"along b": 1.86, "at 27° from c": 1.87, "at 26° from a": 2.11}, "birefringence_at_long_wavelengths": 0.176, "birefringence_at_589_nm": 0.25, "abbe_number": 12, "onset_of_direct_absorption_at_1_per_μm_eV": 3.23, "onset_above_band_gap_eV": 0.0, "onset_of_direct_absorption_at_10_per_μm_eV": 3.34, "direct_absorption_at_589_nm_per_μm": 0, "efficiency_of_an_ideal_solar_cell_0.5_μm_thick_by_direct_absorption_percent": 2.5}, "ground_state": {"method": "r²SCAN+U+rVV10", "program": "dft", "energy_above_hull_meV_per_atom": 200, "magnetic_order": "none"}, "notes_on_the_results": {"notes": ["Every transition is moved up by 0.67 eV, which makes the least direct gap 3.23 eV, as in HSE06. That is also its band gap.", "The transition across r²SCAN+U+rVV10's least direct gap, at Γ, is weak: its Kane energy 2|p|²/m is 0.43 eV, as a mean over polarisations. The first transition at that point whose mean Kane energy is 1 eV or more lies 2.33 eV higher.", "Some polarisation reaches 1 per μm at 3.23 eV, and at 3.40 eV all of them do, a spread of 0.17 eV. The first polarisation lies at 19° from a and the last at 32° from c, 78° apart.", "Up to 10 eV, the mean ε₂, smoothed by 0.1 eV, has 6 peaks, of which the lowest in energy and the most prominent are 2.8 at 3.5 eV, 3.9 at 5.6 eV, 7.3 at 6.7 eV and 3.0 at 8.6 eV.", "The remaining notes are on the crystal's structure and ground state.", "Started from a learned potential's guess instead, DFT relaxes the crystal into another form, with space group C2/m and 15.71 Å³ per atom, which is 23 meV per atom lower, and which the energy above the hull doesn't count."]}, "run_times": {"this_property": ["HSE06 single point with band energies (9 atoms, 75 k-points, bands at 8 k-points): 23 s on 16 vCPUs (Intel Xeon).", "r²SCAN+U+rVV10 single point with independent-particle optics (9 atoms, 288 k-points, 74 bands, k·p interpolation between the k-points): 1.8 min on 4 vCPUs (Intel Xeon).", "r²SCAN+U+rVV10 single point with independent-particle optics (9 atoms, 288 k-points, 1 k-point for the optics, 21 empty bands): 34 s on 4 vCPUs (Intel Xeon).", "Together these used 15 vCPU-minutes."]}}